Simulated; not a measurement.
{"formula": "TbCo2Ge2", "space_group": "I4/mmm", "property": "Bader charges", "method": {"name": "r²SCAN, with Bader's analysis of the density", "program": "our DFT code", "known_error": "In our tests on ten compounds of lanthanides with 4f in the core, our DFT code's charge on the lanthanide was 0.03 to 0.08 e higher than VASP's, and no other element's differed by more."}, "notes": ["A Bader charge is not an oxidation state: in a salt it's usually smaller, and in an alloy it also counts how the atoms share the space.", "Our own script averages the atoms' charges, and gives any maximum of the density on a bond between two like atoms of a non-metal or metalloid to those atoms.", "Electrons between the atoms, as in an electride, count as an atom's unless the density has a maximum there.", "The remaining notes are on the crystal's structure and ground state.", "Tb is calculated as trivalent, with its 4f electrons held in the core, so their moment and levels are left out. Its PAW file is pslibrary's, regenerated with an added f projector that was set by agreement with VASP.", "r²SCAN can give a metal moments that are too large, or that the real one lacks, and can choose the wrong order."], "caution": "The crystal's structure or ground state is in some doubt; see the notes after the results.", "structure": {"cell": {"a": 4.008, "c": 9.843}, "sites": [["Tb", "2a", 0, 0, 0], ["Co", "4d", 0, 0.5, 0.25], ["Ge", "4e", 0, 0, 0.3693]], "relaxed_in": "r²SCAN", "starting_structure": "a measured one from the Crystallography Open Database"}, "values": {"mean_charges_e": {"Tb": 1.62, "Co": -0.28, "Ge": -0.53}, "mean_basin_volumes_Å3": {"Tb": 16.5, "Co": 13.6, "Ge": 17.7}}, "ground_state": {"method": "r²SCAN", "program": "our DFT code", "energy_above_hull_meV_per_atom": 0, "magnetic_order_without_4f_moments": "antiferromagnetic"}, "notes_on_the_results": {"notes": ["The remaining notes are on the crystal's structure and ground state.", "In its magnetic order, a distortion strains the crystal by up to 1.1%, which is averaged out in the structure that is given."]}, "run_times": {"this_property": ["Our DFT code, r²SCAN single point with Bader charges (10 atoms, 600 k-points, spin-polarised): 51 s on 16 vCPUs (AMD EPYC)."]}}